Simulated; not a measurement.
{"formula": "BaTaF7", "space_group": "Pa-3", "property": "point defect", "of": {"defect": "O on F's site", "site": ["F", "24d", 0.1008, 0.1348, 0.7747]}, "method": {"name": "r²SCAN supercell at one k-point, searched from several starting structures in PBEsol, relaxed in VASP, given its energies by single points in our DFT code, corrected for its size, and set against HSE06's band edges", "program": "VASP 6.6.1 for the supercells' structures, with our DFT code for their energies, our DFT code for the band edges and the permittivity, and pydefect 0.10.1 for the correction", "known_error": "Twenty-four acceptors' levels were 0.26 eV from measured ones on average, and mostly too deep; formation energies were 0.5 eV off for Schottky and Frenkel pairs, nearly all in halides, and a like calculation of neutral oxygen vacancies was 0.8 eV off. All those tests but the oxygen vacancies' had VASP's energies for the supercells, and not our DFT code's. The cells weren't relaxed again in our DFT code, which would usually change the energies only slightly. A capture's relaxation and emission peak are more sensitive to that."}, "notes": ["Charges from +3 to −1 were calculated, in a supercell of 72 atoms whose images lie 9.9 Å apart. There, at one mean-value k-point, away from Γ, VASP relaxed 16 defect structures with PBEsol, and then, with r²SCAN, the best at each charge that the defect held. A relaxation stops, often at its first step in the second functional, once it is predicted to gain under 4 meV more in the first or 8 meV in the second, and that gain is counted. One that runs out of steps may have up to 50 meV left. The size correction (after Kumagai and Oba) uses a static permittivity of 10.0. Of three sites it is on the one that is lowest at a charge of −1, by 0.20 and 0.39 eV in PBEsol. Its other charges were started only there, and on another site its levels may differ.", "The remaining notes are on the crystal's structure and ground state.", "The gap of a halide in r²SCAN is typically 25 to 35% too narrow, by our tests."], "caution": "Some of these results are doubtful; see the notes after them.", "structure": {"cell": {"a": 9.908}, "sites": [["Ba", "4a", 0, 0, 0], ["Ba", "4b", 0.5, 0.5, 0.5], ["Ta", "8c", 0.2234, 0.2234, 0.2234], ["F", "8c", 0.3358, 0.3358, 0.3358], ["F", "24d", 0.0529, 0.1178, 0.2561], ["F", "24d", 0.1008, 0.1348, 0.7747]], "relaxed_in": "r²SCAN", "starting_structure": "a calculated one from the Materials Project"}, "values": {"host_band_gap_eV": 8.06, "stable_charges": [2, 1, 0, -1], "transition_levels": [{"charges": "+2/+1", "above_valence_band_eV": 0.83, "below_conduction_band_eV": 7.23}, {"charges": "+1/0", "above_valence_band_eV": 2.06, "below_conduction_band_eV": 6.0}, {"charges": "0/-1", "above_valence_band_eV": 3.83, "below_conduction_band_eV": 4.23}], "formation_energy_with_fermi_level_at_valence_band_top_eV": {"+2": -1.05, "+1": null, "0": 1.85, "-1": 5.68}, "formation_energy_with_fermi_level_in_mid_gap_eV": 1.65, "growth_for_these_energies": {"favours_the_defect": "most", "chemical_potentials_from_elements_at_0_K_eV": {"O": -1.1, "F": -2.76}, "in_equilibrium_with": ["O₂ gas at 1000 K and 1 bar", "solid BaTaO₂F₃ from our own calculations"]}, "unpaired_electrons": {"+2": 1, "+1": null, "0": 1, "-1": 0}, "capture_of_a_carrier": {"charge_before": 0, "captures": "electron", "zero_phonon_line_eV": 4.23, "relaxation_energy_eV": 2.22, "mean_phonon_energy_meV": 47, "huang_rhys_factor": 47.0, "classical_barrier_to_nonradiative_capture_eV": 0.46, "emission_peak_if_radiative_eV": 2.01, "emission_width_at_300_K_eV": 0.9}}, "ground_state": {"method": "r²SCAN", "program": "our DFT code", "energy_above_hull_meV_per_atom": 0, "magnetic_order": "none"}, "notes_on_the_results": {"notes": ["Aligned by the mean electrostatic potential, HSE06's valence-band top lies 1.09 eV below r²SCAN's, and its conduction-band bottom 0.48 eV above r²SCAN's, whose gap is 6.49 eV with the supercell's settings. These values leave out spin–orbit coupling, which narrows the ground state's gap by 0.06 eV. Unless it is said below, a deep level stays put while those edges move, so its depth changes by that edge's shift.", "The formation energies and levels are from single points in our DFT code with r²SCAN, at the same k-point, on the structures that VASP relaxed: the perfect cell's and the defect's at charges of +3, +2, +1, 0 and −1. The elements' energies are our DFT code's too, as the chemical potentials are. The structures, the spins, the orbitals that decide which states count and the relaxation that follows a capture are VASP's. So are r²SCAN's own gap and band edges above, and the energy by which the perfect crystal traps a carrier, which therefore compares only roughly with the energies here.", "At a charge of −1, it has 1 Ta at 1.78 Å and 1 Ba at 2.75 Å, where F had 1 Ta at 1.93 Å and 1 Ba at 2.79 Å. At a charge of 0, with one unpaired electron and 81% of the atoms' spin on one O, it has 1 Ta at 1.96 Å, 1 F at 2.28 Å and 1 Ba at 2.81 Å, where F had 1 Ta at 1.93 Å, 1 F at 2.42 Å and 1 Ba at 2.79 Å. At a charge of +1, it has 1 F at 1.48 Å, 1 Ta at 2.00 Å and 1 Ba at 2.87 Å, where F had 1 Ta at 1.93 Å and 1 Ba at 2.79 Å, and lies 0.4 Å off the site, and one F atom has moved 0.7 Å towards the defect's site. At a charge of +2, with one unpaired electron and 52% of the atoms' spin on one O, it has 1 F at 1.39 Å, where F had 1 Ta at 1.93 Å and 1 Ba at 2.79 Å (of which 1 Ba is now 3.00 Å away and 1 Ta is now 2.18 Å away), and lies 1.0 Å off the site.", "At a charge of 0 the defect can capture an electron from the conduction-band bottom, which frees 4.23 eV. The atoms then move, by 7.5 amu^½ Å in mass-weighted distance, and give 2.22 eV to phonons, so the emission peaks at 2.01 eV. Of that relaxation, 0.61 eV is the correction for the cell's size, mostly for the ions' polarisation beyond it. The motion and its forces are only those within the cell. By the forces that set off that motion, the phonons' mean energy is 47 meV, and so the Huang–Rhys factor is 47. That makes the band 0.76 eV wide at half its height in the cold, and 0.90 eV at 300 K. The two states' parabolas cross 0.46 eV up, which is the classical barrier to capture without light. Any error in HSE06's gap passes into these energies. Stiff modes rule the phonons' mean energy, so the Huang–Rhys factor is a lower bound. The electron is taken from its band's edge, though by this method it first traps itself in this crystal, by 1.36 eV, which would lower the zero-phonon line by as much. In our tests in GaN, this method's emission peaks were 0.15 to 0.9 eV too low.", "F₂ and O₂ are taken as no richer than at 1000 K and 1 bar, and all else is at 0 K. With the Fermi level near enough to the valence-band top, or less than 2.38 eV below the conduction-band bottom, its energy is below zero, so it would form until it had pushed the Fermi level back.", "The level (+2/+1) lies inside r²SCAN's own valence band, and would leave the gap if it moved with that edge to HSE06's. By this method, the last hole at a charge of +2 and +1 is bound hardly more deeply, if at all, than one that traps itself in the perfect crystal, which gains 1.89 eV with its self-interaction avoided. So it may belong or pass to the host, and those charges may not be stable. Only the nearest neighbours are listed, so longer bonds may be left out. HSE06 often makes so wide a gap too narrow, by a few tenths of an eV or, in the widest, by over 2 eV, so levels may lie further from one edge or both than is given, and one just inside the true gap may be missed. The edges' error also passes into the formation energies of charged states, and of those with a shallow or localised carrier.", "With two or more holes, this defect may have a lower structure than the search found, since the atoms around it can then bond or move in more ways than were tried. So the values that this is likeliest to change aren't given, and the others are for the structures that were found.", "The remaining notes are on the crystal's structure and ground state.", "Learned potentials relaxed some other structures of this formula and put them higher, and DFT didn't calculate them, so one may still be lower."]}, "run_times": {"this_property": ["Our DFT code, r²SCAN single point (72 atoms, 3×3×3 k-mesh): 11 s on 16 vCPUs (AMD EPYC).", "Our DFT code, HSE06 single point with band energies (72 atoms, 2×2×2 k-mesh, bands at 2 k-points): 5.7 min on 32 vCPUs (AMD EPYC).", "Our DFT code, r²SCAN single point with band energies (72 atoms, 3×3×3 k-mesh, bands at 4 k-points): 15 s on 16 vCPUs (AMD EPYC).", "Our DFT code, r²SCAN DFPT Γ-point phonons, permittivity and Born charges with their ground state (72 atoms, 3×3×3 k-mesh, further k-points of its own for the field's response): 5.8 min on 16 vCPUs (AMD EPYC).", "pydefect, finite-size charge corrections, 19 runs: 2 to 4 s each on 4 vCPUs, summing to 48 s.", "Our DFT code, r²SCAN single point, 6 runs (72 atoms, 1 k-point): from 20 s (charged cell) to 2.0 min (spin-polarised) on 4 vCPUs (Intel Xeon), summing to 5.4 min.", "Its runs, timed or not, include those on the perfect crystal, and any on an element, but not those behind its hull of competing phases."]}}